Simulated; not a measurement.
{"formula": "Li2CeMgSe4", "space_group": "P2/m", "property": "lattice thermal conductivity", "of": {"temperature_K": 600}, "method": {"name": "the phonons' Boltzmann equation with three-phonon, four-phonon and isotope scattering, and wave-like tunnelling between branches, on forces from r²SCAN", "program": "The DFT code, phono3py 4.13 and FourPhonon 1.3, with our own scripts for the force constants", "known_error": "In our tests near 300 K, some in PBEsol, crystals that were too anharmonic for this method or had imaginary modes came out at 0.3 to 4 times the measured value."}, "notes": ["The crystal is taken as perfectly ordered, and any mixing of its elements on one kind of site, as in a solid solution, would usually lower the conductivity, and greatly if their masses differ widely.", "An element's sites are numbered in the order in which the structure lists them.", "Wavevectors q are in the reciprocal axes of the conventional cell.", "The remaining notes are on the crystal's structure and ground state.", "r²SCAN leaves the 4f electron of trivalent Ce at the Fermi level, which can make an insulator a metal. A partly filled 4f shell has several states in r²SCAN, and a calculation can end in one that is up to 0.1 eV per atom above the lowest."], "caution": "Some of these results are doubtful; see the notes after them.", "structure": {"cell": {"a": 6.824, "b": 4.065, "c": 6.819, "beta": 109.16}, "sites": [["Li", "1a", 0, 0, 0], ["Li", "1f", 0, 0.5, 0.5], ["Ce", "1e", 0.5, 0.5, 0], ["Mg", "1g", 0.5, 0, 0.5], ["Se", "2m", 0.2457, 0, 0.7454], ["Se", "2n", 0.2578, 0.5, 0.2612]], "relaxed_in": "r²SCAN", "starting_structure": "a calculated one from the Alexandria database"}, "values": {"conductivity_W_per_m_K": null}, "ground_state": {"method": "r²SCAN", "program": "dft", "energy_above_hull_meV_per_atom": 37, "magnetic_order": "none"}, "notes_on_the_results": {"notes": ["The conductivity isn't settled, since in displacements as large as thermal motion's at 600 K the cubic forces are 30.4% of the harmonic ones, and we trust force constants of the lattice at rest only up to 30%. The fitted force constants give no imaginary phonon.", "Its phonons' widths are on average 47.1% of their frequencies, counting none as over 100%, where we trust this perturbation theory only up to 8%. Without four-phonon scattering, whose calculated rates are unsure once they are so high, the mean width would be 12.0%. The solution itself came to 0.49 W/(m K), as a mean over directions. That and the figures below may be far off, and count as no values. In our tests, crystals that were too anharmonic mostly came out at 0.4 to 0.9 times their measured conductivities, but CuI at 4 times. The force constants were fitted to the forces in 178 randomly displaced supercells, with Born charges found by perturbation theory with r²SCAN.", "By direction, the solution came to 0.43 W/(m K) along a, 0.55 along b and 0.52 along c, and its principal values are 0.40, 0.52 and 0.55. The lowest lies 13° from the normal to b and c.", "The heat capacity is 1.83 MJ/(m³ K). In displacements as large as classical thermal motion's, the cubic forces are 30% of the harmonic ones. The strongest bonds set that figure, which says little of a loosely held atom. Over all the modes, most of which carry little heat, the phonons' widths are on average 47.1% of their frequencies, and would be 12.0% without four-phonon scattering. Four-phonon collisions make 28% of the scattering of those that carry the heat.", "Half of the heat is carried by phonons below 41 cm⁻¹, and nine tenths below 96, in a spectrum that reaches 313. Half is carried by free paths of over 3.8 nm, in modes that hold 0.78% of the heat capacity. Half is carried by phonons that are faster than 2.1 km/s, and half by those that live longer than 1.6 ps. These medians follow whichever modes still carry the heat, so more scattering can raise them.", "By frequency, in steps of 20 cm⁻¹ from zero, the shares of the heat are 17, 31, 27, 12, 4, 1, 1, 1, 1 and 1%, with 5% above 200. By branch, counted from the lowest at each wavevector, the first 6 carry 19, 38, 27, 3, 1 and 1%, and the other 18 together 10%.", "These are the 8 modes with the largest shares of the heat on this mesh of 1,377 wavevectors, each with its number of equivalent wavevectors, its frequency, speed and lifetime, and their joint share: branch 2 at q = (1/9, 1/17, 0), ×4, 18 cm⁻¹, 2.3 km/s, 22 ps, 4.6%; branch 1 at q = (1/9, 0, −1/9), ×2, 15 cm⁻¹, 2.2 km/s, 32 ps, 3.7%; branch 3 at q = (0, 0, 1/9), ×2, 24 cm⁻¹, 4.1 km/s, 7.9 ps, 3.1%; branch 3 at q = (1/9, 0, 0), ×2, 21 cm⁻¹, 3.6 km/s, 7.7 ps, 2.4%; branch 3 at q = (0, 1/17, 0), ×2, 21 cm⁻¹, 4.3 km/s, 6.3 ps, 2.3%; branch 2 at q = (0, 1/17, 0), ×2, 11 cm⁻¹, 2.3 km/s, 20 ps, 2.2%; branch 3 at q = (1/9, 1/17, −1/9), ×4, 33 cm⁻¹, 3.9 km/s, 2.7 ps, 1.6%; branch 2 at q = (1/9, 0, 1/9), ×2, 21 cm⁻¹, 2.2 km/s, 17 ps, 1.5%. The modes nearest Γ also stand for the longer waves that the mesh misses, so their shares, and those of the lowest frequencies, depend on the mesh. The four-phonon rates are sampled at random, so the lifetime and share of a mode that is scattered mostly that way can be far off.", "It would be 33% higher without four-phonon scattering, the same with one isotope of each element, and the same by relaxation times. Tunnelling between modes gives 45% of it, or 0.22 W/(m K), which is left out of the shares of the heat above. Our own correction for the longest sound waves, which phono3py's mesh samples poorly, gives 7% of the conductivity. In grains of 100 nm, whose walls scatter every phonon, it is 0.46 W/(m K), or 94% as much. That includes 0.22 W/(m K) of tunnelling, which was calculated again with the walls' scattering added to the modes' widths. Of the heat in those grains, tunnelling aside, half is carried below 44 cm⁻¹ and nine tenths below 103, and the lowest three branches carry 82%. With tunnelling, the conductivity within such a grain is 0.40 W/(m K) along a, 0.52 along b and 0.49 along c. Tunnelling isn't calculated again for the mean values without four-phonon scattering and with one isotope of each element, but is held at 0.22 W/(m K).", "By the fitted force constants, the lowest optical mode at Γ is 73 cm⁻¹, with 64% of its kinetic energy on Se (49% on Se2 and 14% on Se1) and 25% on Ce; and the lowest mode of the waves that double the cell, at q = (1/2, 0, 0), is 35 cm⁻¹, moving the atoms mostly along b, with 61% of its kinetic energy on Se (31% on Se1 and 30% on Se2) and 35% on Ce. Under 40 cm⁻¹ the fit can be off by tens of cm⁻¹, and can hide a weak instability. A mode can be low because its atoms are heavy, so these shares needn't show which atom is held most loosely.", "At 600 K its phonons are strongly damped. Heat then also shifts their frequencies, which is left out, and can change the value by a third or more.", "A separate calculation of its harmonic spectrum, by frozen waves, found no imaginary mode at its own wavevectors.", "The remaining notes are on the crystal's structure and ground state.", "At its size, the gap in r²SCAN is typically 20 to 40% too narrow, by our tests, and can be under half the real one.", "Its Ce comes out tetravalent, with no moment, which is doubtful in a compound without N, O, F or Cl: in our tests Ce was trivalent in all 30 such compounds that had a gap and a measured structure, though most of their formulas ask for that. So the real crystal, if it exists, may have moments on Ce, and then a narrower gap or none, whatever the method's usual error."]}, "run_times": {"this_property": ["Drawing of randomly displaced supercells: 2 s on 4 vCPUs (AMD EPYC).", "r²SCAN single point, 76 runs: from 6 s (40 atoms, 2×2×2 k-mesh) to 43 s (40 atoms, 32 k-points) on 16 vCPUs, summing to 17 min.", "r²SCAN single point, 106 runs: from 7 s (24 atoms, 8 k-points) to 53 s (32 atoms, 12 k-points) on 4 vCPUs, summing to 27 min.", "r²SCAN DFPT permittivity and Born charges with their ground state (8 atoms, 120 k-points, 480-point k-mesh for the field's response in a reduced basis, 800-point k-mesh for the sum of the electric susceptibility): 1.7 min on 16 vCPUs (AMD EPYC).", "phono3py and FourPhonon, phonon Boltzmann transport with three-phonon scattering and randomly sampled four-phonon processes, after a fit of force constants to given forces (8 atoms, 1,377 three-phonon q-points): 8.5 min on 16 vCPUs (AMD EPYC).", "Together these used 9.0 vCPU-hours."]}}